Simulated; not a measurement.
{"formula": "Ca3Sn2", "space_group": "P4_32_12", "property": "relaxed structure and formation energy", "method": {"name": "r²SCAN", "program": "dft", "known_error": "On alloys and other crystals with few anions or none in our tests, it missed measured formation enthalpies by 0.05 eV per atom and volumes by 1.5% on average. Its competing phases and elements may have used any of our builds. Put on one zero, their energies agreed within 0.13 meV per atom in nine of ten, but about one magnetic run in fifty ended in another state."}, "notes": ["A learned potential took the relaxation's first steps, and DFT finished it. No distortion of lower symmetry was looked for, except any that an order of spins or orbitals brings, so the crystal may be unstable against one.", "The values with spin–orbit coupling rest on a further run, with no atom moved. All the others leave it out.", "The hull is built from a list of measured and predicted phases of these elements, in the same method. Most of those were relaxed by a learned potential and then loosely by DFT, which in a few left the potential's cell as it was.", "A label such as Ca1 counts that element's sites, in the structure's order.", "The formation energy is relative to fcc Ca and grey Sn.", "Our list of phases has no other structure of this formula, so none was compared."], "caution": "Some of these results are doubtful; see the notes after them.", "structure": {"cell": {"a": 6.118, "c": 16.172}, "sites": [["Ca", "4a", 0.1708, 0.1708, 0], ["Ca", "8b", 0.0957, 0.3489, 0.3875], ["Sn", "8b", 0.0978, 0.1861, 0.8009]], "relaxed_in": "r²SCAN", "before_relaxation": {"source": "a guess, made by putting other elements into another crystal's structure, and relaxing or resizing it with learned potentials", "space_group": "P4_32_12", "cell": {"a": 6.109, "c": 16.175}, "sites": [["Ca", "4a", 0.167, 0.167, 0], ["Ca", "8b", 0.0945, 0.3474, 0.3886], ["Sn", "8b", 0.0987, 0.1845, 0.8004]]}}, "values": {"formation_energy_eV_per_atom": -0.73, "energy_above_hull_meV_per_atom": 30, "cohesive_energy_eV_per_atom": 3.28, "band_gap_eV": 0.44, "gap_is_direct": false, "least_direct_gap_eV": 0.72, "density_g_per_cm3": 3.92, "volume_Å3_per_atom": 30.27, "magnetic_order": "none", "formation_energy_with_spin_orbit_eV_per_atom": -0.731, "band_gap_with_spin_orbit_eV": 0.42, "least_direct_gap_with_spin_orbit_eV": 0.7, "dimensions_of_bonding": 3, "is_polar": false, "nearest_neighbours_Å": {"Sn–Sn": 2.96, "Ca–Sn": 3.21}, "neighbours": {"Ca1": "6 Sn (2 at 3.25, 2 at 3.39 and 2 at 3.55 Å) and 6 Ca (2 at 3.42, 2 at 3.82 and 2 at 4.01 Å)", "Ca2": "6 Sn at 3.21 to 3.75 Å and 5 Ca at 3.42 to 4.01 Å", "Sn": "1 Sn at 2.96 Å and 9 Ca at 3.21 to 3.75 Å"}, "lowest_mixture_of_other_formulas": [{"formula": "Ca2Sn", "space_group": "Pnma", "share_of_atoms": 0.6, "formation_energy_eV_per_atom": -0.766, "structure_is_from": "the Materials Project"}, {"formula": "CaSn", "space_group": "Cmcm", "share_of_atoms": 0.4, "formation_energy_eV_per_atom": -0.75, "structure_is_from": "the Materials Project"}], "energy_above_that_mixture_meV_per_atom": 30}, "notes_on_the_results": {"notes": ["With a gap as narrow as this crystal's, r²SCAN can put the wrong valley lowest, as it does in Ge.", "The relaxed crystal is itself among the listed phases, one built by analogy with a form of Ba₃Sn₂.", "No moments survive from a start with parallel spins.", "The band gap is indirect, from a point near k = (0.43, 0.43, 0.33) to a point near k = (0.19, 0, 0). The least direct gap lies at a point near k = (0.19, 0, 0). Here k is in the reciprocal axes of the conventional cell.", "In r²SCAN, a gap as narrow as this crystal's is often half the real one, or less."]}, "run_times": {"relaxation_and_ground_state": ["The learned potential PET-MAD, first guess at the structure, which DFT may not use (20 atoms): 9 s on 4 vCPUs (AMD EPYC).", "r²SCAN single point, 3 runs (20 atoms): from 21 s (18 k-points) to 52 s (16 k-points, spin-polarised) on 4 vCPUs (Intel Xeon), summing to 2.0 min.", "r²SCAN relaxation (20 atoms, 32 k-points, 5 steps): 11 s on 16 vCPUs (AMD EPYC).", "r²SCAN single point with band energies, 2 runs (20 atoms, 36 k-points): 18 s (bands at 44 k-points) and 22 s (bands at 22 k-points) on 16 vCPUs (AMD EPYC).", "r²SCAN single point with band energies (20 atoms, 36 k-points, bands at 11 k-points): 67 s on 4 vCPUs (Intel Xeon).", "r²SCAN+SOC single point with band energies (20 atoms, 18 k-points, bands at 13 k-points): 37 s on 16 vCPUs (AMD EPYC).", "Together these used 37 vCPU-minutes."]}}